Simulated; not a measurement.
{"formula": "Ag2MgInF7", "space_group": "Imma", "property": "effective masses", "method": {"name": "r²SCAN without spin–orbit coupling or phonons, as the bare bands' conductivity masses, averaged over each edge's carriers at 300 K", "program": "The DFT code and BoltzTraP2 26.3.1"}, "notes": ["A carrier's mass is the harmonic mean over directions.", "The distance to the next band is the least at one k-point, among the states within 0.1 eV of the edge.", "A density-of-states mass gives the effective density of states at 300 K, and can lie under the conductivity mass where a band isn't parabolic.", "Spin–orbit coupling on its heavy atoms can change the masses markedly.", "Values are capped at 50 mₑ. A heavier mass is only rough, and the interpolation's noise can make it far too light.", "Coordinates of k are in the reciprocal axes of the conventional cell.", "The remaining notes are on the crystal's structure and ground state.", "r²SCAN puts Cu's and Ag's filled d levels too high, so such a compound's gap is typically 1 to 2 eV too narrow, and can close."], "caution": "Some of these results are doubtful; see the notes after them.", "structure": {"cell": {"a": 7.466, "b": 10.582, "c": 7.803}, "sites": [["Ag", "4a", 0, 0, 0], ["Ag", "4c", 0.25, 0.25, 0.25], ["Mg", "4d", 0.25, 0.25, 0.75], ["In", "4b", 0, 0, 0.5], ["F", "4e", 0, 0.25, 0.8153], ["F", "8h", 0, 0.1012, 0.269], ["F", "16j", 0.2073, 0.1191, 0.5709]], "relaxed_in": "r²SCAN", "starting_structure": "a calculated one from the Materials Cloud three-dimensional crystals database, as copied in the data set Massive Atomic Diversity"}, "values": {"electron_mass_mₑ": 0.53, "electron_masses_by_direction_mₑ": {"along a": 0.51, "along b": 0.53, "along c": 0.55}, "electron_density_of_states_mass_mₑ": 0.52, "effective_density_of_conduction_states_at_300_K_per_cm3": 9.5e+18, "conduction_bottom_at": "Γ", "distance_to_the_next_conduction_band_eV": 3.39, "hole_mass_mₑ": 39, "hole_masses_by_direction_mₑ": {"along b": 26, "along a": 46, "along c": "over 50"}, "hole_density_of_states_mass_mₑ": 23, "effective_density_of_valence_states_at_300_K_per_cm3": 2.8e+21, "valence_top_at": "near k = (0.65, 0, 0)", "distance_to_the_next_valence_band_eV": 0.0}, "ground_state": {"method": "r²SCAN", "program": "dft", "energy_above_hull_meV_per_atom": 9, "magnetic_order": "none"}, "notes_on_the_results": {"notes": ["Holes, whose edge lies at a point near k = (0.65, 0, 0): 25.7 mₑ along b, 46.0 along a and 59 along c, with a harmonic mean of 38.6. Their density-of-states mass, with all bands and valleys, is 23.3 mₑ. At the edge's own wavevector, the next band lies 0.13 eV lower. Among the states within 0.1 eV of the edge, that vertical distance falls to zero.", "The gap of these bands, 1.87 eV, is well under HSE06's with spin–orbit coupling, 3.38, so their edges may be other states than the real ones, or have other shapes."], "on_the_method": {"known_error": "We have no test on bands as narrow as its holes', whose masses depend strongly on the functional, and whose real carriers often hop as small polarons."}}, "run_times": {"this_property": ["r²SCAN single point with band energies, 5 runs (22 atoms, 3×3×3 k-mesh): from 7 s (bands at 38 k-points) to 19 s (bands at 320 k-points) on 16 vCPUs (AMD EPYC), summing to 68 s.", "r²SCAN single point with band energies (22 atoms, 3×3×3 k-mesh, bands at 1 k-point): 6 s on 4 vCPUs (AMD EPYC).", "BoltzTraP2, band interpolation and Boltzmann transport (22 atoms, 6 bands, 251 irreducible k-points): 5 s on 4 vCPUs (AMD EPYC).", "Together these used 19 vCPU-minutes."]}}